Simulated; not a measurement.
{"fragment": "Al", "formula": "Al", "covered_by": "Al(CH3)*, 6 in the cell, or 5.9 a nm²", "face": "RhAl(110)", "about": "Part of a network of reactions for the thermal atomic layer deposition of RhAl on itself. The slab was cut from the crystal at rev-vdW-DF2's lattice (a = 2.990 Å), and is 6.4 Å thick, with its lowest 50% of atoms held and Al and Rh outermost. In rev-vdW-DF2 it had the lowest surface energy of 8 endings of 5 low-index faces that aren't polar, each in its smallest cell, at chemical potentials midway between those of the film's equilibria with its two neighbouring solids. In rev-vdW-DF2's tests of this slab with Cl, CO and an adatom, a finer k-mesh than the energies' moved an energy of adsorption by up to 0.04 eV (2.3%), a wider cell (where the site was the same) by 0.009 eV (0.5%), and more held layers by 0.06 eV (3.7%), where the percentages are of those energies' mean size.", "method": "Plane-wave PAW DFT in our DFT code. rev-vdW-DF2 made the structures and vibrations, from starts that learned potentials proposed, and r²SCAN+rVV10, optB88-vdW and RPBE are single points on those structures. optB88-vdW is close kin to rev-vdW-DF2, so their agreement shows little. RPBE has no dispersion, so it binds large fragments too weakly, to the slab and to each other. A star marks what is adsorbed. Energies are electronic, with no zero-point energy unless they say so. PET-MAD ran with D3 dispersion. The slab is Al32Rh32, with its lowest 32 atoms held, in a cell of 1.01 nm² by 25 Å, with a dipole correction. Its k-mesh is 2×2 shifted for structures and 3×3 for energies, which are extrapolated from a Gaussian smearing of 0.2 eV. Each energy had a search for lower electronic states. rev-vdW-DF2's also tested for a magnet, and the other methods have spin only where it found one. In a bond or a structure the slab's atoms are marked (s) and the layer's (l), and z is from the slab's highest atom under the layer alone. Atoms count as bonded within 1.22 times the sum of their covalent radii plus 0.1 Å, and hollows of different stacking aren't told apart. Wavenumbers are with the slab held still, so by the reduced mass the stretch of a bond to one of its atoms is too low, by up to about half where that atom is much the lighter. The layer is held still too, so the stretch of a heavy atom's bond to one of its light atoms can be several times too low. The layer's copies are spectators, and whatever the equation names is added to them. Every structure has that same count, which stay whole on the slab but are arranged anew, and its energy is taken against the layer alone, as its own search arranged it, which needn't be the lowest way. What is added can squeeze the spectators into the rest of a small cell, which can cost more than on a wide face at this coverage. Only a metal atom that is added, bare or in a complex, may bond to spectators, and not if one of its ligands is their like. Any other bond to one counts as another species, and so as another step. Whether such a layer would form, or last at a process's temperature, isn't tested here.", "the_layer_alone_in_rev-vdW-DF2": {"copies_by_their_bonds": {"Al to 2 Al and 2 Rh": 6}}, "known_errors": ["Against 9 binding energies of H, O and small molecules on Ru, Rh and Ir, derived from measurements, the mean absolute error was 0.33 eV (29% of the mean size) in rev-vdW-DF2, 0.49 (43%) in r²SCAN+rVV10, 0.33 (29%) in optB88-vdW and 0.29 (25%) in RPBE. In rev-vdW-DF2, all of them were too strong. RPBE's error is mostly that of NH₃ and two alkanes, which it binds too weakly or not at all. In rev-vdW-DF2, 7 differences between them of over 0.2 eV (0.61 on average) were 25% off, and 100% had the right sign. So rev-vdW-DF2 missed our pass mark (0.2 eV and 25%, with differences under 50% off and 85% right in sign). Trends between faces are barely tested. No measured case had a halogen, a precursor or a large ligand, or was on Mo or a compound.", "That check is of clean faces. Among spectators only two values were checked, water's binding among O on Ru and CO's barrier to burning among O on Rh (with 0.44 of a layer, against the measured 0.5), and the mean absolute error was 0.18 eV (20% of the mean size) in rev-vdW-DF2, 0.33 (37%) in r²SCAN+rVV10, 0.18 (21%) in optB88-vdW and 0.27 (30%) in RPBE. These are too few for a pass.", "A lower arrangement may exist. A fragment that is no step's reactant has seldom had such a start.", "Of 161 random states and tops on covered faces, a search twice as long from another seed found one lower by over 0.1 eV for 29 (18%), by 1.12 eV at most, and only a higher one for 25. It found one for 1 of the 2 that had none.", "In 14 random cases with no spin in the narrower cells, VASP's r²SCAN+rVV10 gave the saddles' heights over their two ends within 0.008 eV of this program's on average (1.0% of their mean size), and 0.04 eV at worst."], "search": "The learned potential PET-MAD relaxed 72 starts, and then 32 changes to the lowest. Another learned potential relaxed the lowest again. DFT relaxed 4 of the proposed structures.", "reaction": "Al(solid) → Al*", "its_energy_eV": {"covered": {"rev-vdW-DF2": 0.43, "r²SCAN+rVV10": 0.51, "optB88-vdW": 0.41, "RPBE": 0.72, "range": "0.31 eV, 60% of their mean size (0.10 eV without RPBE)", "signs": "agree"}, "clean": {"rev-vdW-DF2": -0.6, "r²SCAN+rVV10": -0.55, "optB88-vdW": -0.64, "RPBE": -0.36}}, "rise_from_the_clean_face_eV": {"rev-vdW-DF2": 1.03, "r²SCAN+rVV10": 1.07, "optB88-vdW": 1.06, "RPBE": 1.09, "range": "0.06 eV, 6% of their mean size (0.04 eV without RPBE)", "signs": "agree"}, "in_rev-vdW-DF2": {"bonded": "Al to 1 Al and 2 Rh; Al to a spectator's Al (×3)", "bonded_on_the_clean_face": "Al to 2 Al and 2 Rh", "bonds_to_the_slab_Å": {"Al1–Al(s)": [2.58], "Al1–Rh(s)": [2.61, 2.61]}, "bader_charge_e": 0.58, "work_function_eV": {"the_layer_alone": 3.98, "with_it": 4.12}, "wavenumbers_cm-1": "156 185 267", "to_the_nearest_spectators_Å": ["Al1–Al(l) 2.87", "Al1–Al(l) 3.03", "Al1–Al(l) 3.04"], "structure_Å": "Al1 0.00 0.00 1.89; Al(s) 1.09 -0.77 -0.32; Rh(s) 0.17 1.69 -0.09; Rh(s) -1.53 -0.72 -0.09; Al(l) 2.34 -1.65 2.01; Al(l) -2.45 -1.79 1.90; Al(l) 0.87 2.91 1.90"}, "run_times": ["a search for a fragment's layers with the learned potential PET-MAD (124 atoms): 4,062 s on 16 vCPUs (AMD EPYC).", "anneals by molecular dynamics, and relaxations with a learned potential, and not DFT (94 atoms): 53 s on one shared H100.", "relaxations with a learned potential, and not DFT, 2 runs (94 to 95 atoms): 1 to 2 s each on one shared H100.", "rev-vdW-DF2 relaxation of a slab in our DFT code, 8 runs (94 to 95 atoms): 95 to 502 s each on 16 vCPUs (AMD EPYC, Intel Xeon).", "rev-vdW-DF2 single point on a slab in our DFT code, with a search for lower electronic states, 3 runs (94 to 95 atoms): 23 to 240 s each on 16 vCPUs (AMD EPYC).", "a search for a fragment's poses with the learned potential PET-MAD (65 atoms): 94 s on 16 vCPUs (Intel Xeon).", "a search for a fragment's poses among spectators with the learned potential PET-MAD (95 atoms): 291 s on 16 vCPUs (AMD EPYC).", "r²SCAN+rVV10 single point on a slab in our DFT code, with a search for lower electronic states, 2 runs (94 to 95 atoms): 106 to 149 s each on 16 vCPUs (AMD EPYC).", "optB88-vdW single point on a slab in our DFT code, with a search for lower electronic states, 2 runs (94 to 95 atoms): 42 to 48 s each on 16 vCPUs (AMD EPYC).", "RPBE single point on a slab in our DFT code, with a search for lower electronic states, 2 runs (94 to 95 atoms): 44 to 52 s each on 16 vCPUs (AMD EPYC, Intel Xeon).", "rev-vdW-DF2 force constants of an adsorbate by finite differences in our DFT code (95 atoms): 74 s on 16 vCPUs (AMD EPYC)."]}